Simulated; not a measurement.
{"guest": "Ru", "face": "C54-TiSi₂(131)", "about": "Ru in place of Si, from the face inwards. That bears on whether it gathers at the face of a growing film of TiSi2, or is buried in it. The face was cut from the crystal with a = 4.81, b = 8.27, c = 8.54 Å, with Si and Ti outermost.", "method": "Plane-wave PAW DFT in VASP 6.6.1, with its usual datasets at 450 eV. rev-vdW-DF2 made the structures, from the proposals of the learned potential PET-MAD. RPBE, BEEF-vdW and r²SCAN+rVV10 are single points on those, with all lengths scaled to each one's own lattice. The face is an ideal one, in a small cell with no other defect, and energies are electronic unless they say otherwise. The slab is Ti20Si40, 9.8 Å thick with its lowest 18 atoms held, in a cell of 0.74 nm² by 23.3 Å. Its k-mesh is 3×2 shifted for structures and 4×4 shifted for energies, which are extrapolated from a Gaussian smearing of 0.2 eV, and have a dipole correction. The slab's runs have no spin, and each state was tested for a magnet from one start in rev-vdW-DF2. Against rev-vdW-DF2's, lengths are +0.7% in RPBE, -0.1% in BEEF-vdW, -0.4% in r²SCAN+rVV10. The guest is counted from solid Ru, and the atom that it replaces from solid Si, which needn't be in equilibrium with this compound.", "search": "One Si atom was replaced in each of 4 of its planes. At each site, PET-MAD relaxed 32 starts up to 1.5 Å off the site, and DFT the lowest one or two that stayed within 2.4 Å of it and left the other atoms on theirs. Any structure in which whole planes of the film had slid was set aside, even if lower, since these values are for the unfaulted film. The guest may be lower between the atoms, on top of the face, or where a neighbour has filled the site, none of which is sought here, and nor is any barrier.", "known_errors": ["Our check against measurements, mostly quoted ones, had only lone atoms in pure metals, with no halogen and only two on a lattice site. It added the interstitials' zero-point energies. For the deepest H's energy against the enthalpy of solution in the bulk, in 14 cases (H), rev-vdW-DF2 was off by a mean 0.11 eV (24% of their mean size), and by 21% in the changes between them, which met our mark. The first figure is 42% in RPBE, 52% in BEEF-vdW and 23% in r²SCAN+rVV10. For the face's state against the deepest, beside the enthalpy of segregation, in 15 cases (C, S, Si and H), rev-vdW-DF2 was off by a mean 0.29 eV (23% of their mean size), and by 56% in the changes between them, which missed our mark. The first figure is 25% in RPBE, 25% in BEEF-vdW and 30% in r²SCAN+rVV10. Those on a lattice site were off by 0.70 eV (50%) and 0.75 eV (79%), against measurements that we had marked beforehand as weak.", "In random samples, the differences between a case's states and tops moved by a mean 0.01 eV (1% of their mean size) and at most 0.10 eV, in 174 cases, with two more k-points each way in rev-vdW-DF2. Lone atoms' formation energies then moved by a mean 0.01 eV (1% of their mean size) and at most 0.14 eV, in 171 cases. The Bader charges' grid wasn't tested.", "Our DFT code, a second code with its own datasets, differed on the energies between states and tops by a mean 0.02 eV (1% of their mean size) and at most 0.14 eV, in 122 cases, and in r²SCAN+rVV10 by a mean 0.02 eV (1% of their mean size) and at most 0.15 eV, in 122 cases. It didn't repeat the formation energies.", "On lattice sites, a larger slab moved those differences in rev-vdW-DF2 by a mean 0.11 eV (13% of their mean size) and at most 0.53 eV, in 18 cases, and the formation energies by a mean 0.09 eV (5% of their mean size) and at most 0.59 eV, in 20 cases.", "Between the atoms, a larger slab moved those differences in rev-vdW-DF2 by a mean 0.08 eV (4% of their mean size) and at most 0.37 eV, in 9 cases, and the formation energies by a mean 0.05 eV (4% of their mean size) and at most 0.20 eV, in 9 cases.", "With three times the starts, on the same potential, 1 of 119 states and 1 of 15 tops were new or over 0.05 eV lower."], "sites": [{"site_under_the_outermost_atoms_Å": 0.0, "the_guest_lies": "in the site", "formation_energy_eV": {"rev-vdW-DF2": 1.04, "RPBE": 0.88, "BEEF-vdW": 0.89, "r²SCAN+rVV10": 1.07, "range": "0.19 eV, 20% of their mean size", "signs": "agree"}, "energy_over_that_at_4.6_Å_eV": {"rev-vdW-DF2": -0.37, "RPBE": -0.43, "BEEF-vdW": -0.49, "r²SCAN+rVV10": -0.36, "range": "0.13 eV, 32% of their mean size", "signs": "agree"}, "in_rev-vdW-DF2": {"move_off_the_site_Å": 0.32, "height_over_the_clean_face's_outermost_atoms_Å": -0.13, "nearest_neighbours_Å": {"Ti": [2.45, 2.49, 2.6, 3.02], "Si": [2.55, 2.63, 2.68, 2.76]}, "bader_charge_e": -0.83, "largest_move_of_a_film_atom_Å": 0.19, "it_and_its_neighbours_Å": "Ru 0.00 0.00 -0.13; Ti -1.07 0.39 -2.30; Ti 1.00 2.24 -0.59; Si -2.52 -0.21 0.16; Ti -1.10 -2.29 -0.66; Si 1.49 -2.12 -0.58; Si 1.62 0.37 -2.23; Si -1.70 2.15 -0.47; Ti 3.02 -0.17 -0.04"}}, {"site_under_the_outermost_atoms_Å": 0.5, "the_guest_lies": "beside or over the vacancy, rather than in it", "formation_energy_eV": {"rev-vdW-DF2": 0.42, "RPBE": 0.24, "BEEF-vdW": 0.37, "r²SCAN+rVV10": 0.26, "range": "0.18 eV, 56% of their mean size", "signs": "agree"}, "energy_over_that_at_4.6_Å_eV": {"rev-vdW-DF2": -1.0, "RPBE": -1.07, "BEEF-vdW": -1.01, "r²SCAN+rVV10": -1.18, "range": "0.18 eV, 17% of their mean size", "signs": "agree"}, "in_rev-vdW-DF2": {"move_off_the_site_Å": 1.06, "height_over_the_clean_face's_outermost_atoms_Å": -0.93, "nearest_neighbours_Å": {"Si": [2.33, 2.35, 2.4, 2.4], "Ti": [2.47, 2.5, 2.78, 2.93]}, "bader_charge_e": -1.44, "largest_move_of_a_film_atom_Å": 1.49, "it_and_its_neighbours_Å": "Ru 0.00 0.00 -0.93; Si 1.22 1.48 0.39; Si 0.91 -0.29 -3.08; Si -0.61 1.92 -2.23; Si -1.50 -1.75 -0.26; Ti 2.29 -0.85 -0.57; Ti -1.97 1.25 -0.02; Ti -1.97 -0.22 -2.88; Ti 0.18 -2.60 -2.27"}}, {"site_under_the_outermost_atoms_Å": 2.8, "the_guest_lies": "beside or over the vacancy, rather than in it", "formation_energy_eV": {"rev-vdW-DF2": 0.84, "RPBE": 0.66, "BEEF-vdW": 0.82, "r²SCAN+rVV10": 0.78, "range": "0.18 eV, 23% of their mean size", "signs": "agree"}, "energy_over_that_at_4.6_Å_eV": {"rev-vdW-DF2": -0.57, "RPBE": -0.65, "BEEF-vdW": -0.56, "r²SCAN+rVV10": -0.65, "range": "0.09 eV, 15% of their mean size", "signs": "agree"}, "in_rev-vdW-DF2": {"move_off_the_site_Å": 1.14, "height_over_the_clean_face's_outermost_atoms_Å": -1.86, "nearest_neighbours_Å": {"Si": [2.47, 2.47, 2.49, 2.52, 2.58], "Ti": [2.54, 2.56, 3.05]}, "bader_charge_e": -0.96, "largest_move_of_a_film_atom_Å": 1.09, "it_and_its_neighbours_Å": "Ru 0.00 0.00 -1.86; Si 0.70 2.30 -2.43; Si 0.71 -0.35 0.49; Si -1.39 -2.01 -2.35; Si 1.42 -2.05 -2.23; Ti 2.29 0.29 -2.91; Ti -2.12 -0.38 -0.47; Si -0.64 1.68 0.00; Ti 0.11 -1.43 -4.55"}}, {"site_under_the_outermost_atoms_Å": 4.6, "the_guest_lies": "in the site", "formation_energy_eV": {"rev-vdW-DF2": 1.41, "RPBE": 1.31, "BEEF-vdW": 1.38, "r²SCAN+rVV10": 1.44, "range": "0.13 eV, 9% of their mean size", "signs": "agree"}, "in_rev-vdW-DF2": {"move_off_the_site_Å": 0.23, "height_over_the_clean_face's_outermost_atoms_Å": -4.77, "nearest_neighbours_Å": {"Ti": [2.51, 2.57, 2.59, 2.83, 2.85], "Si": [2.55, 2.59, 2.65, 2.67, 2.77, 3.0]}, "bader_charge_e": -0.89, "largest_move_of_a_film_atom_Å": 0.16, "it_and_its_neighbours_Å": "Ru 0.00 0.00 -4.77; Ti 0.81 2.35 -5.15; Si -0.56 1.65 -2.90; Ti -1.29 -2.19 -5.16; Si 1.42 -2.14 -5.13; Ti -1.31 0.54 -6.94; Si 1.44 0.55 -6.92; Si -2.66 -0.09 -4.59; Si 1.35 -0.71 -2.46; Ti 2.82 -0.09 -4.60; Ti -1.31 -0.71 -2.33; Si -1.95 2.26 -5.13"}}], "doubts": ["Some of these results are doubtful; see the notes after them."], "notes_on_the_results": {"doubts": ["The state at 0.5 Å has one of the film's atoms 1.5 Å off its site, so its energy includes that rearrangement."]}, "run_times": ["rev-vdW-DF2 single points on a crystal at several volumes in VASP, 3 runs (2 to 6 atoms): 370 to 784 s each on 16 vCPUs (AMD EPYC).", "RPBE single points on a crystal at several volumes in VASP, 3 runs (2 to 6 atoms): 23 to 281 s each on 16 vCPUs (AMD EPYC).", "BEEF-vdW single points on a crystal at several volumes in VASP, 3 runs (2 to 6 atoms): 384 to 917 s each on 16 vCPUs (AMD EPYC).", "r²SCAN+rVV10 single points on a crystal at several volumes in VASP, 3 runs (2 to 6 atoms): 132 to 1,004 s each on 16 vCPUs (AMD EPYC).", "a search with the learned potential PET-MAD, 5 runs (60 atoms): 58 to 79 s each on 16 vCPUs (AMD EPYC).", "rev-vdW-DF2 relaxation of a slab in VASP, with the learned potential PET-MAD choosing the steps, 10 runs (60 atoms): 539 to 1,246 s each on 16 vCPUs (AMD EPYC, Intel Xeon).", "rev-vdW-DF2 single point on a slab in VASP, with Bader's charges by critic2, 7 runs (60 atoms): 536 to 2,726 s each on 16 vCPUs (AMD EPYC, Intel Xeon).", "RPBE, BEEF-vdW and r²SCAN+rVV10 single points on a slab in VASP, 5 runs (60 atoms): 2,307 to 4,177 s each on 16 vCPUs (AMD EPYC, Intel Xeon).", "rev-vdW-DF2 test for spin in VASP, 5 runs (60 atoms): 1,195 to 4,076 s each on 16 vCPUs (AMD EPYC, Intel Xeon)."]}